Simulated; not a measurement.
{"formula": "LaPd2P", "space_group": "Cmcm", "property": "plasma frequency and Fermi velocity", "method": {"name": "r²SCAN", "program": "The DFT code and BoltzTraP2 26.3.1", "known_error": "In our tests on 28 metals, its plasma frequencies missed the measured ones by 13% in the median and were mostly too high, most of all in the magnets Fe and FeSn, at 1.7 and 2.6 times the measured."}, "notes": ["BoltzTraP2 interpolated the bands from 1573 irreducible k-points. The sums over the Fermi surface are at 300 K, without spin–orbit coupling. The plasma frequency is Drude's, unscreened. All electrons are taken to have one mean free path λ, which isn't calculated. Correlations that make electrons heavier are left out."], "values": {"plasma_frequency_eV": 3.33, "rms_fermi_velocity_1e5_m_per_s": 3.54, "resistivity_times_mean_free_path_1e-16_ohm_m2": 17.1, "lowest_plasma_frequency_eV": 3.01, "highest_plasma_frequency_eV": 3.75, "resistivity_times_mean_free_path_along_best_axis_1e-16_ohm_m2": 14.9, "resistivity_times_mean_free_path_along_worst_axis_1e-16_ohm_m2": 19.1}, "structure": {"cell": {"a": 4.106, "b": 18.438, "c": 4.155}, "sites": [["La", "4c", 0, 0.1089, 0.25], ["Pd", "4c", 0, 0.4529, 0.25], ["Pd", "4c", 0, 0.7522, 0.25], ["P", "4c", 0, 0.3237, 0.25]], "relaxed_in": "r²SCAN", "starting_structure": "a calculated one from the Alexandria database"}, "ground_state": {"method": "r²SCAN", "program": "dft", "energy_above_hull_meV_per_atom": 122, "magnetic_order": "none"}, "notes_on_the_results": {"notes": ["The plasma frequency is 3.75 eV along c, 3.18 along b and 3.01 along a, with a root mean square of 3.33. On their own k-mesh, these sums have 0.66 states per eV and atom at the Fermi level.", "The resistivity times λ is 14.9 × 10⁻¹⁶ Ω m² along c, 18.0 along a and 19.1 along b, with a harmonic mean of 17.1."]}, "run_times": {"this_property": ["r²SCAN single point with band energies (8 atoms, 320 k-points, bands at 108 k-points): 29 s on 4 vCPUs (Intel Xeon).", "r²SCAN single point with band energies, 7 runs (8 atoms, 320 k-points): from 12 s (bands at 787 k-points) to 28 s (bands at 320 k-points) on 16 vCPUs, summing to 1.9 min.", "BoltzTraP2, band interpolation and Boltzmann transport, 4 runs (8 atoms, 6 bands): from 3 s (108 irreducible k-points) to 12 s (1,573 irreducible k-points) on 4 vCPUs (AMD EPYC), summing to 22 s.", "Together these used 35 vCPU-minutes."]}}